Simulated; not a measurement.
{"material": "Tb on ZnO(0001)", "family": "contacts to zinc oxide and gallium oxide", "design": {"semiconductor": "ZnO", "face": "(0001)", "contact": "Tb"}, "method": "Our DFT code. The contact is strained by up to 7% to fit the semiconductor's face, in up to eight orientations. For each, the learned potential PET-MAD searches where the two crystals end and how their outer atoms lie. Cells are ranked by its interface energy plus its energy for straining 1 nm of the contact. The lowest four, of those within 0.4 J/m² of the lowest, are relaxed in r²SCAN with PAW at 480 eV. Each alternates semiconductor and contact, with no vacuum and two interfaces, which are searched separately. Unless the face is polar, its barrier is the mean of the two. The electrostatic potential in the semiconductor's middle places the bulk's HSE06 band edges against r²SCAN's Fermi level, and the result is the mean over the cells. A cell's k-mesh is shifted to leave out the zone's centre and its other high-symmetry points, so that r²SCAN's narrow gap holds the Fermi level back less. VASP supplied the edges' small steps from the k-mesh to the true extrema, and the valence edge's rise by spin–orbit coupling.", "check_against_measurements": {"summary": "This method failed its comparison with measurements on such contacts. Against published electron barriers of 28 contacts on ZnO and β-Ga₂O₃, it was 0.57 eV off (root mean square), and 0.28 eV too low on average. The difference between two contacts was 0.75 eV off, which is worse than the 0.25 eV of predicting none, as it makes barriers vary with the metal far more than measured ones do. Compounds and interface energies are unchecked. That comparison came before the search was made to favour stoichiometric faces, and a rerun of most of its cases was still worse than predicting none. The calculated gaps of ZnO and β-Ga₂O₃ are only 2.50 and 4.19 eV, against a measured 3.35 (as quoted in Allen's thesis, University of Canterbury, 2008) and 4.88 (as quoted by Mock et al., Physical Review B 96, 245205, 2017), so hole barriers are probably too low. So these values are this method's, and aren't known to be a real contact's.", "properties": {}}, "known_limit": "Where our DFT code holds a lanthanide's 4f shell in the core, it uses pslibrary's PAW files with an added f projector. That projector was set by agreement with VASP, so a repeat in VASP isn't wholly independent.", "no_result": "1 of its 1 cells gave no result, as their electrons didn't reach self-consistency, their distances or energies were impossible, or their runs were lost.", "run_times": ["structure search with the learned potential PET-MAD (94 atoms): 599 s on 16 vCPUs (AMD EPYC).", "r²SCAN relaxation in our DFT code (94 atoms): 69 s on 16 vCPUs (AMD EPYC).", "r²SCAN single point in our DFT code (94 atoms): 517 s on 16 vCPUs (AMD EPYC)."]}